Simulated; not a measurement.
{"series": "Permittivity and gap: perovskite SrZrO₃ with n times 1 Hf for Zr, with its cations in a quasi-random order, stress-free", "what_changes": "the share", "about": "These values are gathered from the members' own records, and the series may have further members that aren't given here. A pair of members is compared in the methods that have both. The methods disagree on it if two put it in opposite orders, each by more than any stated margin, and it's otherwise too close to tell if one is within that margin. Signs are counted likewise. A percentage is null where the mean size is within the margin. Agreement between methods doesn't show that they're right.", "quantities": [{"quantity": "1000 over the mean static permittivity", "methods_and_checks": [{"for": ["n = 0"], "about": "DFT in VASP at 0 K, in small ordered cells, from structures that the learned potential PET-MAD proposed. Each functional has its own relaxations. A ferroelectric cell's permittivity is that of one frozen domain. So a dopant or strain that makes it more polar can lower it here, and yet raise it at room temperature, by bringing the Curie point nearer. No such permittivity has a check against measurements. Of the checks against measurements that bear on such cells, r²SCAN+rVV10 passed 2 and missed none, as the members' records say."}, {"for": ["n = 2 in 8 formula units, Sr₈Zr₆Hf₂O₂₄", "n = 4 in 8 formula units, Sr₈Zr₄Hf₄O₂₄", "n = 6 in 8 formula units, Sr₈Zr₂Hf₆O₂₄"], "about": "DFT in VASP at 0 K, in small ordered cells, from structures that the learned potential PET-MAD proposed. Each functional has its own relaxations. A ferroelectric cell's permittivity is that of one frozen domain. So a dopant or strain that makes it more polar can lower it here, and yet raise it at room temperature, by bringing the Curie point nearer. No such permittivity has a check against measurements. Of the checks against measurements that bear on such cells, r²SCAN+rVV10 passed 2 and missed 1, as the members' records say. It missed the check of changes with doping and alloying. A doped cell is one arrangement in one shape of cell, either of which can decide the sign of a change."}], "members": [{"member": "n = 0", "r²SCAN+rVV10": 29.1, "PBEsol": 26.8, "LDA": 30.5}, {"member": "n = 2 in 8 formula units, Sr₈Zr₆Hf₂O₂₄", "note": "As the cell repeats, its added Hf atoms form endless rows of sites under 4 Å apart.", "r²SCAN+rVV10": 30.8, "PBEsol": 28.3, "LDA": 31.7}, {"member": "n = 4 in 8 formula units, Sr₈Zr₄Hf₄O₂₄", "note": "As the cell repeats, its added Hf atoms form an endless network of sites under 4 Å apart.", "r²SCAN+rVV10": 32.6, "PBEsol": 29.6, "LDA": 33.1}, {"member": "n = 6 in 8 formula units, Sr₈Zr₂Hf₆O₂₄", "note": "As the cell repeats, its remaining Zr atoms form endless rows of sites under 4 Å apart.", "r²SCAN+rVV10": 34.5, "PBEsol": 31.7, "LDA": 34.5}], "agreement": {"margin": 0.5, "all methods": {"on_each_member's_sign": {"agree": 4, "disagree": 0}, "on_each_pair's_order": {"agree": 6, "disagree": 0}}, "PBEsol against r²SCAN+rVV10": {"on_each_member's_sign": {"agree": 4, "disagree": 0}, "on_each_pair's_order": {"agree": 6, "disagree": 0}, "mean_difference": -2.65, "mean_absolute_difference_as_percent_of_the_mean_size": 8.3, "mean_absolute_difference_in_changes_between_members_as_percent_of_their_mean_size": 13.3}, "LDA against r²SCAN+rVV10": {"on_each_member's_sign": {"agree": 4, "disagree": 0}, "on_each_pair's_order": {"agree": 6, "disagree": 0}, "mean_difference": 0.7, "mean_absolute_difference_as_percent_of_the_mean_size": 2.2, "mean_absolute_difference_in_changes_between_members_as_percent_of_their_mean_size": 25.6}}}, {"quantity": "the permittivity between fields of ±1 MV/cm along the most polarisable axis", "methods_and_checks": [{"for": ["n = 0"], "about": "DFT in VASP at 0 K, in small ordered cells, from structures that the learned potential PET-MAD proposed. Each functional has its own relaxations. For such cells it has no check against measurements."}, {"for": ["n = 2 in 8 formula units, Sr₈Zr₆Hf₂O₂₄", "n = 4 in 8 formula units, Sr₈Zr₄Hf₄O₂₄", "n = 6 in 8 formula units, Sr₈Zr₂Hf₆O₂₄"], "about": "DFT in VASP at 0 K, in small ordered cells, from structures that the learned potential PET-MAD proposed. Each functional has its own relaxations. For such cells it has no check against measurements. A doped cell is one arrangement in one shape of cell, either of which can decide the sign of a change."}], "members": [{"member": "n = 0", "r²SCAN+rVV10": 35.9, "PBEsol": 39.4, "LDA": 35.1}, {"member": "n = 2 in 8 formula units, Sr₈Zr₆Hf₂O₂₄", "note": "As the cell repeats, its added Hf atoms form endless rows of sites under 4 Å apart.", "r²SCAN+rVV10": 33.7, "PBEsol": 37.8, "LDA": 33.6}, {"member": "n = 4 in 8 formula units, Sr₈Zr₄Hf₄O₂₄", "note": "As the cell repeats, its added Hf atoms form an endless network of sites under 4 Å apart.", "r²SCAN+rVV10": 31.6, "PBEsol": 35.2, "LDA": 32.1}, {"member": "n = 6 in 8 formula units, Sr₈Zr₂Hf₆O₂₄", "note": "As the cell repeats, its remaining Zr atoms form endless rows of sites under 4 Å apart.", "r²SCAN+rVV10": 29.8, "PBEsol": 33.5, "LDA": 30.7}], "agreement": {"margin": 1.1, "all methods": {"on_each_member's_sign": {"agree": 4, "disagree": 0}, "on_each_pair's_order": {"agree": 6, "disagree": 0}}, "PBEsol against r²SCAN+rVV10": {"on_each_member's_sign": {"agree": 4, "disagree": 0}, "on_each_pair's_order": {"agree": 6, "disagree": 0}, "mean_difference": 3.72, "mean_absolute_difference_as_percent_of_the_mean_size": 11.4, "mean_absolute_difference_in_changes_between_members_as_percent_of_their_mean_size": 9.3}, "LDA against r²SCAN+rVV10": {"on_each_member's_sign": {"agree": 4, "disagree": 0}, "on_each_pair's_order": {"agree": 6, "disagree": 0}, "mean_difference": 0.125, "mean_absolute_difference_as_percent_of_the_mean_size": 1.8, "mean_absolute_difference_in_changes_between_members_as_percent_of_their_mean_size": 27.9}}}, {"quantity": "the gap, in eV", "methods_and_checks": [{"for": ["n = 0"], "about": "DFT in VASP at 0 K, in small ordered cells, from structures that the learned potential PET-MAD proposed. Each functional has its own relaxations, but for the hybrids and any G₀W₀, which are on the r²SCAN+rVV10 structures. Of the checks against measurements that bear on such cells, HSE06 passed 1 and missed none, as the members' records say."}, {"for": ["n = 2 in 8 formula units, Sr₈Zr₆Hf₂O₂₄", "n = 4 in 8 formula units, Sr₈Zr₄Hf₄O₂₄", "n = 6 in 8 formula units, Sr₈Zr₂Hf₆O₂₄"], "about": "DFT in VASP at 0 K, in small ordered cells, from structures that the learned potential PET-MAD proposed. Each functional has its own relaxations, but for the hybrids and any G₀W₀, which are on the r²SCAN+rVV10 structures. Of the checks against measurements that bear on such cells, HSE06 passed 1 and missed none, as the members' records say. A doped cell is one arrangement in one shape of cell, either of which can decide the sign of a change."}], "members": [{"member": "n = 0", "r²SCAN+rVV10": 4.3, "PBEsol": 3.76, "LDA": 3.8, "HSE06": 5.35, "dielectric-dependent hybrid": 5.77}, {"member": "n = 2 in 8 formula units, Sr₈Zr₆Hf₂O₂₄", "note": "As the cell repeats, its added Hf atoms form endless rows of sites under 4 Å apart.", "r²SCAN+rVV10": 4.37, "PBEsol": 3.83, "LDA": 3.86, "HSE06": 5.43, "dielectric-dependent hybrid": 5.88}, {"member": "n = 4 in 8 formula units, Sr₈Zr₄Hf₄O₂₄", "note": "As the cell repeats, its added Hf atoms form an endless network of sites under 4 Å apart.", "r²SCAN+rVV10": 4.48, "PBEsol": 3.94, "LDA": 3.93, "HSE06": 5.55, "dielectric-dependent hybrid": 6.03}, {"member": "n = 6 in 8 formula units, Sr₈Zr₂Hf₆O₂₄", "note": "As the cell repeats, its remaining Zr atoms form endless rows of sites under 4 Å apart.", "r²SCAN+rVV10": 4.59, "PBEsol": 4.03, "LDA": 4.02, "HSE06": 5.67, "dielectric-dependent hybrid": 6.16}], "agreement": {"margin": 0.02, "all methods": {"on_each_member's_sign": {"agree": 4, "disagree": 0}, "on_each_pair's_order": {"agree": 6, "disagree": 0}}, "PBEsol against r²SCAN+rVV10": {"on_each_member's_sign": {"agree": 4, "disagree": 0}, "on_each_pair's_order": {"agree": 6, "disagree": 0}, "mean_difference": -0.545, "mean_absolute_difference_as_percent_of_the_mean_size": 12.3, "mean_absolute_difference_in_changes_between_members_as_percent_of_their_mean_size": 6.1}, "LDA against r²SCAN+rVV10": {"on_each_member's_sign": {"agree": 4, "disagree": 0}, "on_each_pair's_order": {"agree": 6, "disagree": 0}, "mean_difference": -0.533, "mean_absolute_difference_as_percent_of_the_mean_size": 12.0, "mean_absolute_difference_in_changes_between_members_as_percent_of_their_mean_size": 25.5}, "HSE06 against r²SCAN+rVV10": {"on_each_member's_sign": {"agree": 4, "disagree": 0}, "on_each_pair's_order": {"agree": 6, "disagree": 0}, "mean_difference": 1.06, "mean_absolute_difference_as_percent_of_the_mean_size": 24.0, "mean_absolute_difference_in_changes_between_members_as_percent_of_their_mean_size": 10.2}, "dielectric-dependent hybrid against r²SCAN+rVV10": {"on_each_member's_sign": {"agree": 4, "disagree": 0}, "on_each_pair's_order": {"agree": 6, "disagree": 0}, "mean_difference": 1.52, "mean_absolute_difference_as_percent_of_the_mean_size": 34.4, "mean_absolute_difference_in_changes_between_members_as_percent_of_their_mean_size": 34.7}}}]}